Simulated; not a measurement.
{"formula": "Sc5PTe5", "space_group": "C2/m", "property": "plasma frequency and Fermi velocity", "method": {"name": "r²SCAN+rVV10", "program": "The DFT code and BoltzTraP2 26.3.1", "known_error": "In our tests on 28 metals, its plasma frequencies missed the measured ones by 13% in the median and were mostly too high, most of all in the magnets Fe and FeSn, at 1.7 and 2.6 times the measured."}, "notes": ["BoltzTraP2 interpolated the bands from 239 irreducible k-points. The sums over the Fermi surface are at 300 K, without spin–orbit coupling. The plasma frequency is Drude's, unscreened. All electrons are taken to have one mean free path λ, which isn't calculated. Correlations that make electrons heavier are left out."], "values": {"plasma_frequency_eV": 2.87, "rms_fermi_velocity_1e5_m_per_s": 4.27, "resistivity_times_mean_free_path_1e-16_ohm_m2": 26.7, "lowest_plasma_frequency_eV": 2.42, "highest_plasma_frequency_eV": 3.27, "resistivity_times_mean_free_path_along_best_axis_1e-16_ohm_m2": 23.1, "resistivity_times_mean_free_path_along_worst_axis_1e-16_ohm_m2": 34.5}, "structure": {"cell": {"a": 12.814, "b": 5.752, "c": 8.087, "beta": 108.7}, "sites": [["Sc", "2a", 0, 0, 0], ["Sc", "4i", 0.3466, 0, 0.1541], ["Sc", "4i", 0.3499, 0, 0.693], ["P", "2b", 0, 0.5, 0], ["Te", "2d", 0, 0.5, 0.5], ["Te", "4i", 0.1639, 0, 0.8237], ["Te", "4i", 0.1729, 0, 0.3354]], "relaxed_in": "r²SCAN+rVV10", "starting_structure": "a calculated one from the Alexandria database"}, "ground_state": {"method": "r²SCAN+rVV10", "program": "dft", "energy_above_hull_meV_per_atom": 57, "magnetic_order": "none"}, "notes_on_the_results": {"notes": ["The plasma frequency is 3.27 eV along b, 2.86 normal to the ab plane and 2.42 along a, with a root mean square of 2.87. On their own k-mesh, these sums have 0.44 states per eV and atom at the Fermi level.", "The resistivity times λ is 23.1 × 10⁻¹⁶ Ω m² along b, 24.9 at 4° from the normal to the ab plane and 34.5 at 4° from a, with a harmonic mean of 26.7."]}, "run_times": {"this_property": ["r²SCAN+rVV10 single point with band energies, 3 runs (11 atoms, 200 k-points): from 18 s (bands at 85 k-points) to 20 s (bands at 320 k-points) on 16 vCPUs (AMD EPYC), summing to 56 s.", "BoltzTraP2, band interpolation and Boltzmann transport, 2 runs (11 atoms, 4 bands): 3 s (85 irreducible k-points) and 3 s (239 irreducible k-points) on 4 vCPUs (AMD EPYC).", "Together these used 15 vCPU-minutes."]}}